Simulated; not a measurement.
{"formula": "Sr2CaP2", "space_group": "Ibam", "property": "point defect", "of": {"defect": "Sr on Ca's site"}, "method": {"name": "r²SCAN+rVV10 supercell at one k-point, searched from several starting structures in PBEsol, corrected for its size, and set against HSE06's band edges", "program": "VASP 6.6.1, with our DFT code for the band edges and the permittivity, and pydefect 0.10.1 for the correction"}, "notes": ["Charges from +2 to −2 were calculated, in a supercell of 50 atoms whose images lie 11.9 Å apart. There, at one mean-value k-point, away from Γ, VASP relaxed 17 defect structures with PBEsol, and then, with r²SCAN+rVV10, the best at each charge that the defect held. A relaxation stops, often at its first step in the second functional, once it is predicted to gain under 4 meV more in the first or 8 meV in the second, and that gain is counted. One that runs out of steps may have up to 50 meV left. The size correction (after Kumagai and Oba) uses a static permittivity of 11 to 43 by axis.", "An electron that might trap itself beside it wasn't sought. Only the nearest neighbours are listed, so longer bonds may be left out.", "The remaining notes are on the crystal's structure and ground state.", "The gap in r²SCAN+rVV10 is typically 20 to 30% too narrow, by our tests."], "caution": "Some of these results are doubtful; see the notes after them.", "values": {"host_band_gap_eV": 1.96, "stable_charges": [0], "transition_levels": [], "formation_energy_with_fermi_level_at_valence_band_top_eV": {"+2": 0.8, "0": 0.28, "-1": 2.34}, "formation_energy_with_fermi_level_in_mid_gap_eV": 0.28, "growth_for_these_energies": {"favours_the_defect": "most", "chemical_potentials_from_elements_at_0_K_eV": {"Sr": -0.41, "Ca": -0.61}, "in_equilibrium_with": ["the phases into which the crystal would decompose, in its place", "solid Sr₃P₂ from the Materials Project", "solid SrCa₂P₂ from Alexandria"]}}, "structure": {"cell": {"a": 7.665, "b": 11.888, "c": 6.544}, "sites": [["Sr", "8j", 0.1401, 0.3535, 0], ["Ca", "4a", 0, 0, 0.25], ["P", "8j", 0.2471, 0.1105, 0]], "relaxed_in": "r²SCAN+rVV10", "starting_structure": "a calculated one from the Alexandria database"}, "ground_state": {"method": "r²SCAN+rVV10", "program": "our DFT code", "energy_above_hull_meV_per_atom": 49, "magnetic_order": "none"}, "notes_on_the_results": {"notes": ["Aligned by the mean electrostatic potential, HSE06's valence-band top lies 0.29 eV below r²SCAN+rVV10's, and its conduction-band bottom 0.13 eV above r²SCAN+rVV10's, whose gap is 1.54 eV with the supercell's settings. Unless it is said below, a deep level stays put while those edges move, so its depth changes by that edge's shift.", "The defect is neutral at every Fermi level, with no level in the gap. No positive state was found to be stable in the gap (though the crossing (+2/0) lies only 0.26 eV inside the valence band). No negative state was found to be stable in the gap (though the crossing (0/−1) lies only 0.10 eV inside the conduction band).", "At a charge of 0, it has 4 P at 2.93 Å and 2 Ca at 3.30 Å, where Ca had 4 P at 2.83 Å and 2 Ca at 3.27 Å.", "At a charge of +2 it or the atoms near it can rearrange, but the best such structure that was found misses being stable by 0.52 eV where it comes nearest: it has 4 P at 2.76 to 3.05 Å and 1 Ca at 3.24 Å, where Ca had 4 P at 2.83 Å and 2 Ca at 3.27 Å (of which 1 Ca is now 3.55 Å away), and lies 1.3 Å off the site, and one P atom has moved 1.1 Å towards the defect's site, and two P have formed a bond of 2.35 Å.", "These energies put the crystal 49 meV per atom above its competing phases of other formulas, so it is taken as level with them, which narrows the chemical potentials' range or fixes them."], "on_the_method": {"known_error": "This sort of defect wasn't checked systematically, but donors' levels deeper than 0.1 eV were 0.4 eV from measured ones on average, and anion vacancies' 0.6 eV; formation energies were 0.5 eV off for Schottky and Frenkel pairs, nearly all in halides, and a like calculation of neutral oxygen vacancies was 0.8 eV off."}}, "run_times": {"this_property": ["Our DFT code, r²SCAN single point, 2 runs (10 atoms): 6 s (32 k-points) and 10 s (144 k-points) on 4 vCPUs (AMD EPYC).", "Our DFT code, r²SCAN single point with band energies, 3 runs (10 atoms): from 7 s (32 k-points, bands at 4 k-points) to 14 s (32 k-points, bands at 63 k-points) on 4 vCPUs, summing to 33 s.", "Our DFT code, HSE06 single point with band energies (10 atoms, 32 k-points, bands at 1 k-point): 48 s on 16 vCPUs (Intel Xeon).", "Our DFT code, r²SCAN DFPT Γ-point phonons, permittivity and Born charges with their ground state (10 atoms, 48 k-points, further k-points of its own for the field's response): 56 s on 16 vCPUs (AMD EPYC).", "Our DFT code, r²SCAN DFPT Γ-point phonons with their ground state (10 atoms, 240 k-points): 97 s on 16 vCPUs (Intel Xeon).", "pydefect, finite-size charge corrections, 17 runs: 2 to 4 s each on 4 vCPUs, summing to 39 s.", "Its runs, timed or not, include those on the perfect crystal, and any on an element, but not those behind its hull of competing phases."]}}